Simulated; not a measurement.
{"formula": "HfTaVO6", "space_group": "P4_2nm", "property": "effective masses", "method": {"name": "r²SCAN+U without spin–orbit coupling or phonons, as the bare bands' conductivity masses, averaged over each edge's carriers at 300 K", "program": "The DFT code and BoltzTraP2 26.3.1"}, "notes": ["A carrier's mass is the harmonic mean over directions.", "The distance to the next band is the least at one k-point, among the states within 0.1 eV of the edge.", "The masses are averaged over magnetic domains.", "The moments are held in their order, which a real crystal may have lost at 300 K. Another order, even of nearly the same energy, can halve or double a heavy mass.", "These masses can depend strongly on the U, and with the same U two codes differed by a quarter in one of our tests. Real carriers in such a crystal may hop as small polarons, which are left out.", "The remaining notes are on the crystal's structure and ground state.", "In our tests on oxides, the gap in r²SCAN with a U missed measured ones by 0.5 eV on average, and was about as often too wide as too narrow.", "r²SCAN+U can choose the wrong magnetic order, or give one to a crystal that really has none."], "caution": "Some of these results are doubtful; see the notes after them.", "structure": {"cell": {"a": 4.733, "c": 9.319}, "sites": [["Hf", "2a", 0, 0, 0], ["Ta", "2a", 0, 0, 0.3367], ["V", "2a", 0, 0, 0.6696], ["O", "4c", 0.1913, 0.1913, 0.499], ["O", "4c", 0.1979, 0.1979, 0.1763], ["O", "4c", 0.2028, 0.2028, 0.8332]], "relaxed_in": "r²SCAN+U (U = 1 eV on V)", "starting_structure": "a calculated one from the Alexandria database"}, "values": {"electron_mass_mₑ": 5.4, "electron_masses_by_direction_mₑ": {"in the ab plane": 8.5, "along c": 3.1}, "electron_density_of_states_mass_mₑ": 5.1, "effective_density_of_conduction_states_at_300_K_per_cm3": 2.9e+20, "distance_to_the_next_conduction_band_of_its_spin_eV": 0.02, "hole_mass_mₑ": 14, "hole_masses_by_direction_mₑ": {"in the ab plane": 12, "along c": 29}, "hole_density_of_states_mass_mₑ": 9.4, "effective_density_of_valence_states_at_300_K_per_cm3": 7.3e+20, "distance_to_the_next_valence_band_of_its_spin_eV": 0.0}, "ground_state": {"method": "r²SCAN+U", "program": "dft", "energy_above_hull_meV_per_atom": 25, "magnetic_order": "antiferromagnetic"}, "notes_on_the_results": {"notes": ["The gap of these bands, 1.52 eV, is well under HSE06's, 3.03, but HSE06 can overstate the gaps of such compounds, so either may be the nearer.", "The magnetic cell is twice as large as the crystal's primitive cell. That folds the bands, so the next band can be the same one, brought from another wavevector."], "on_the_method": {"known_error": "We have no test on magnets or on bands as narrow as its electrons' and holes', whose masses depend strongly on the functional and the U, and whose real carriers often hop as small polarons."}}, "run_times": {"this_property": ["r²SCAN+U single point with band energies, 5 runs (36 atoms, 96 k-points, spin-polarised): from 2.2 min (bands at 52 k-points) to 7.0 min (bands at 320 k-points) on 16 vCPUs (AMD EPYC), summing to 24 min.", "BoltzTraP2, band interpolation and Boltzmann transport (36 atoms, 12 bands, 360 irreducible k-points): 5 s on 4 vCPUs (Intel Xeon).", "Together these used 6.4 vCPU-hours."]}}